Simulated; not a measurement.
{"formula": "MgCd3S4", "space_group": "P-43m", "property": "surface energy and band edges", "of": {"face": "(1 0 0)", "termination": "half a plane of Cd, with 2 S at 1.49 Å beneath it as cut"}, "method": {"name": "r²SCAN+rVV10 on a slab, with HSE06 for the band edges that are marked so", "program": "dft", "known_error": "In our tests on ten faces, ionisation energies were on average 0.4 eV off in HSE06 and 0.8 in r²SCAN, and up to 1.1 and 1.7 too low (MgO), and seven faces' affinities 0.3 and 0.4 eV off on average, and up to 0.9 and 1.2; the surface energy is untested."}, "notes": ["The cut leaves half of one plane on each side, and a face that ends in a whole plane can have very different values.", "The cut breaks 11.9 Cd–S (2.53 Å) bonds per nm², for the two new faces together.", "The slab is bare and stoichiometric. A learned potential (PET-OMat) chose its cut and starting positions, from which r²SCAN+rVV10 relaxed it, with its middle held. A reconstruction may have been missed.", "The remaining notes are on the crystal's structure and ground state.", "The gap in r²SCAN+rVV10 is typically 20 to 30% too narrow, by our tests."], "caution": "Some of these results are doubtful; see the notes after them.", "structure": {"cell": {"a": 5.798}, "sites": [["Mg", "1a", 0, 0, 0], ["Cd", "3c", 0, 0.5, 0.5], ["S", "4e", 0.2435, 0.2435, 0.2435]], "relaxed_in": "r²SCAN+rVV10", "starting_structure": "a calculated one from the Alexandria database", "slab": {"atoms": 32, "thickness_A": 23.2, "surface_cell": {"a": 5.8, "b": 5.8, "gamma": 90.0}}}, "values": {"surface_energy_J_per_m2": 0.77, "ionisation_energy_eV": 6.09, "electron_affinity_eV": 4.0, "ionisation_energy_hse06_eV": 6.42, "electron_affinity_hse06_eV": 3.73, "gap_at_face_eV": 2.09, "tensile_surface_stress_averaged_over_directions_N_per_m": -0.2, "outer_atoms_move_out_from_slab_middle_A": {"Cd": -1.18}}, "ground_state": {"method": "r²SCAN+rVV10", "program": "dft", "energy_above_hull_meV_per_atom": 17, "magnetic_order": "none"}, "notes_on_the_results": {"notes": ["Relaxing moves Cd atoms by up to 1.2 Å, so the values are of a face that has rearranged, and may no longer end as it was cut."]}, "run_times": {"this_property": ["The learned potential PET-OMat, first guess at the structure, which DFT may not use (8 atoms): 14 s on 4 vCPUs (AMD EPYC).", "The learned potential PET-OMat, screening and relaxations of candidate slabs, 3 runs (at most 128 atoms): from 37 s (1 face) to 2.3 min (9 faces) on 16 vCPUs, summing to 4.2 min.", "r²SCAN+rVV10 single point, 8 runs (cell with vacuum): from 15 s (32 atoms, 16 k-points) to 47 s (48 atoms, 8 k-points) on 16 vCPUs (AMD EPYC), summing to 3.8 min.", "r²SCAN+rVV10 single point, 6 runs: from 10 s (8 atoms, 72 k-points) to 33 s (24 atoms, 16 k-points, cell with vacuum) on 4 vCPUs (AMD EPYC), summing to 1.9 min.", "r²SCAN+rVV10 relaxation in a fixed cell, 6 runs (cell with vacuum): from 13 s (32 atoms, 9 k-points, 2 steps) to 57 s (48 atoms, 6 k-points, 5 steps) on 16 vCPUs (AMD EPYC), summing to 3.0 min.", "r²SCAN+rVV10 single point with band energies, 3 runs (cell with vacuum): from 27 s (32 atoms, 16 k-points, bands at 20 k-points) to 1.9 min (48 atoms, 8 k-points, bands at 22 k-points) on 16 vCPUs (AMD EPYC), summing to 3.6 min.", "r²SCAN+rVV10 single point with band energies, 2 runs (8 atoms, bands at 1 k-point): 6 s (54 k-points) and 6 s (32 k-points) on 4 vCPUs (AMD EPYC).", "HSE06 single point (8 atoms, 54 k-points): 10 s on 16 vCPUs (AMD EPYC).", "HSE06 single point, 3 runs (cell with vacuum): from 3.9 min (24 atoms, 9 k-points) to 6.2 min (24 atoms, 6 k-points) on 16 vCPUs (AMD EPYC), summing to 15 min.", "Together these used 8.0 vCPU-hours.", "These runs were for 3 cuts of its faces together."]}}